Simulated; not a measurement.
{"formula": "LaZnAl", "space_group": "Ima2", "property": "orbital make-up of the electronic states", "method": {"name": "r²SCAN, with Löwdin's projections of the states", "program": "our DFT code", "known_error": "In our tests on 61 crystals, our DFT code and VASP agreed within 0.05 eV on a centre and 1 point on a share nine times in ten, but another choice of orbitals often changes a share by 10 to 60% of itself, and typically moves a centre by 0.1 eV, or by 0.3 for an early metal's d and 0.7 for a metal's p."}, "notes": ["Our DFT code projects the states on free atoms' orbitals, made orthogonal by Löwdin's method, and our own script averages over energy, so counts and shares are approximate.", "A shell's centre is the mean energy of the middle 80% of its filled states, over all its element's atoms, and its marks are the means around their 10% and 90% points. Its count includes its share of the bonds, so a formally empty shell has one too.", "In our tests against measurement (in arXiv:1505.05245 and arXiv:2007.11150), r²SCAN put the d states of Zn and Cd 1.6 to 3.2 eV too high.", "Energies are from the Fermi level, and states are counted down to −12 eV, or −17 for La 5d, Zn 3d and Al 3p. A shell may have gaps between its marks, so its centre is a mean and needn't be a level. Weight in a distant band can pull a mark far out, and the centre too.", "Densities of states are of both spins, and are converged to about 5%, except beside narrow peaks and in dips. Those at the Fermi level are averaged over about 0.1 eV, so beside a steep edge they take in its tail.", "The rest of the states lies in shells that aren't named, such as most elements' outer s, or in no orbital, as between the atoms. Most metals' empty p shells aren't projected on, so their neighbours' counts and shares take in part of that weight.", "The d shell of La is wide enough to take in part of the neighbours' states, so its weight in the filled states and at the Fermi level can be too high.", "The f shell of La is empty in the free atom, so its count is mixed in from other states, and its weight in the filled states and at the Fermi level depends much on the projection."], "caution": "The crystal's structure or ground state is in some doubt; see the notes after the results.", "structure": {"cell": {"a": 4.711, "b": 7.584, "c": 7.746}, "sites": [["La", "4b", 0.25, 0.2074, 0], ["Zn", "4b", 0.25, 0.5848, 0.1827], ["Al", "4b", 0.25, 0.5902, 0.8068]], "relaxed_in": "r²SCAN", "starting_structure": "a calculated one from the Alexandria database"}, "values": {"filled_shells": {"La 5d": {"electrons_per_atom": 2.5, "centre_eV": -2.08, "lower_mark_eV": -5.6, "upper_mark_eV": -0.5}, "La 4f": {"electrons_per_atom": 0.2, "centre_eV": -1.4, "lower_mark_eV": -4.3, "upper_mark_eV": -0.3}, "Zn 3d": {"electrons_per_atom": 9.9, "centre_eV": -7.34, "lower_mark_eV": -7.6, "upper_mark_eV": -7.1}, "Al 3p": {"electrons_per_atom": 2.4, "centre_eV": -2.29, "lower_mark_eV": -5.5, "upper_mark_eV": -0.7}}, "states_at_the_fermi_level_per_eV_per_atom": 0.29, "mean_states_per_eV_per_atom_in_ranges_from_the_fermi_level": {"−1.5 to 0 eV": 0.6, "−0.3 to 0 eV": 0.21, "0 to 0.3 eV": 0.65, "0 to 1.5 eV": 0.72}, "shares_at_the_fermi_level_percent": {"La 5d": 58, "Al 3p": 17, "La 4f": 6, "Zn 3d": 1, "the rest": 17}, "states_at_the_fermi_level_per_eV_per_atom_of_its_element": {"La 5d": 0.51, "La 4f": 0.055, "Zn 3d": 0.007, "Al 3p": 0.15}}, "ground_state": {"method": "r²SCAN", "program": "our DFT code", "energy_above_hull_meV_per_atom": 8, "magnetic_order": "none"}, "notes_on_the_results": {"notes": ["Within 1.5 eV of the Fermi level the density of states, per eV and atom and averaged over about 0.1 eV, is highest (1.01) at the upper end of that range. Within 1.5 eV of the Fermi level it is lowest (0.19) at −0.15 eV.", "The remaining notes are on the crystal's structure and ground state.", "Another structure of this formula, one from the Materials Project in space group C2/m, lies 5 meV per atom below the crystal."]}, "run_times": {"this_property": ["Our DFT code, r²SCAN single point with density of states (6 atoms, 9×9×9 k-mesh, 16×16×16 k-mesh for the density of states): 75 s on 16 vCPUs (Intel Xeon)."]}}